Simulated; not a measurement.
{"formula": "Ba2TmNbO6", "space_group": "Fm-3m", "property": "point defect", "of": {"defect": "Tm vacancy"}, "method": {"name": "HSE06 supercell at one k-point, with the atoms held where r²SCAN left them after a search in PBEsol, and corrected for its size", "program": "VASP 6.6.1, with our DFT code for the band gap and the permittivities, and pydefect 0.10.1 for the correction"}, "notes": ["At a charge of −1 or above, the vacancy's holes can bond the anions around it in many ways. So further starting structures brought those anions together, or moved one towards the empty site. The most promising new structures, if any, were also relaxed in r²SCAN, and count where it finds them clearly lower. A still lower one isn't ruled out.", "Only the nearest neighbours are listed, so longer bonds may be left out.", "In such a compound of Nb, HSE06's gap may be too wide as well as too narrow, and the levels' depths err with it.", "The remaining notes are on the crystal's structure and ground state.", "Tm is calculated as trivalent, with its 4f electrons held in the core, so their moment and levels are left out. Its PAW file is pslibrary's, regenerated with an added f projector that was set by agreement with VASP.", "Tm's empty 4f level may really lie below the conduction band, and narrow the gap.", "The gap in r²SCAN is usually too narrow, unless a real 4f level lies inside it."], "caution": "Some of these results are doubtful; see the notes after them.", "values": {"host_band_gap_eV": 4.5, "stable_charges": null, "transition_levels": [{"charges": "+3/+2", "above_valence_band_eV": 1.27, "below_conduction_band_eV": 3.23}, {"charges": "+2/-3", "above_valence_band_eV": null, "below_conduction_band_eV": null}]}, "structure": {"cell": {"a": 8.396}, "sites": [["Ba", "8c", 0.25, 0.25, 0.25], ["Tm", "4a", 0, 0, 0], ["Nb", "4b", 0.5, 0.5, 0.5], ["O", "24e", 0.2622, 0, 0]], "relaxed_in": "r²SCAN", "starting_structure": "a calculated one from the Materials Project"}, "ground_state": {"method": "r²SCAN", "program": "our DFT code", "energy_above_hull_meV_per_atom": 0, "magnetic_order_without_4f_moments": "none"}, "notes_on_the_results": {"notes": ["Charges from +3 to −3 were calculated, in a supercell of 60 atoms whose images lie 10.3 Å apart. There, at one mean-value k-point, away from Γ, VASP relaxed 35 defect structures with PBEsol, and then, with r²SCAN, the best at each charge that the defect held. A relaxation stops, often at its first step in the second functional, once it is predicted to gain under 4 meV more in the first or 8 meV in the second, and that gain is counted. One that runs out of steps may have up to 50 meV left. The size correction (after Kumagai and Oba) uses a static permittivity of 45.", "VASP then ran HSE06 on seven of the defect's structures and on the perfect cell, with the atoms held. Those are the states that were stable in r²SCAN or might become so, and the hybrid hasn't tested any other charge. The valence-band top is the perfect cell's highest level, moved by r²SCAN's step from its k-point to the true top, and the gap of 4.5 eV is HSE06's by our DFT code. The 4f electrons of Tm are held in the core, so any band edge, level or trapping that they would bring is left out.", "The study in r²SCAN has these doubts. The closed shell at a charge of +1 came out unstable beside a stable open one, from whose structure it wasn't started. So a lower form or spin of it may have been missed, and its energy and levels aren't settled. With the Fermi level at the valence-band top, Nb on Tm's site and a distant vacancy of Nb together cost 1.2 eV less, so there this vacancy may turn into such a pair. The hybrid ran only on its structures, so a level beside a charge of +1 isn't settled here either.", "As the Fermi level rises through the gap, the defect's charge seems to go from +3 to +2, then −3. (+3/+2) lies 1.27 eV above the valence-band top and 3.23 eV below the conduction-band bottom. (+2/−3) isn't settled, and came out 1.38 eV above the valence-band top and 3.11 eV below the conduction-band bottom. It takes more than one electron at once (negative U), and there the charge +1 lies 0.15 eV higher, 0 lies 0.23 eV higher, −1 lies 0.89 eV higher and −2 lies 0.60 eV higher.", "Counting from the valence-band top, the study from r²SCAN's energies, in the same gap, has (+3/+2) at 1.11 eV; (+2/−3) at 1.33 eV. Not all of that study's levels are settled.", "At a charge of −3, its 6 nearest O (at first 2.20 Å away) move about 0.1 Å outwards. At a charge of +2, with one unpaired electron and 93% of the atoms' spin on three O, one O atom nearby moves 1.8 Å towards the site, and then has 2 O at 1.36 Å. At a charge of +3, one O atom nearby moves 2.1 Å, into the empty site, and then has 2 O at 1.42 to 1.52 Å, while one other O atom moves 1.5 Å, and 4 atoms have between them formed 3 O–O bonds of 1.42 to 1.52 Å.", "At a charge of 0, HSE06 leaves a force of 1.8 eV/Å, net of any in the perfect cell, on an atom of a localised state that misses being stable by 0.23 eV, so that state might gain up to some tenths of an eV by relaxing.", "Another form of this crystal is 1 meV per atom lower, so this one may be unstable to a distortion that this supercell can't hold."], "on_the_method": {"known_error": "This sort of defect wasn't checked systematically, but donors' levels deeper than 0.1 eV were 0.3 eV from measured ones on average, and anion vacancies' 0.5 eV."}}, "run_times": {"this_property": ["Our DFT code, r²SCAN single point (10 atoms, 4×4×4 k-mesh): 6 s on 4 vCPUs (AMD EPYC).", "Our DFT code, HSE06 single point (10 atoms, 4×4×4 k-mesh): 11 s on 16 vCPUs (AMD EPYC).", "Our DFT code, r²SCAN single point with band energies (10 atoms, 5×5×5 k-mesh, bands at 4 k-points): 5 s on 4 vCPUs (AMD EPYC).", "Our DFT code, r²SCAN DFPT Γ-point phonons, permittivity and Born charges with their ground state (10 atoms, 4×4×4 k-mesh, 4×4×4 k-mesh for the field's response in a reduced basis, 8×8×8 k-mesh for the sum of the electric susceptibility): 3.4 min on 4 vCPUs (AMD EPYC).", "pydefect, finite-size charge corrections, 50 runs: 2 to 7 s each on 4 vCPUs, summing to 2.3 min.", "Its runs, timed or not, include those on the perfect crystal, and the semilocal search for the defect's structures."]}}